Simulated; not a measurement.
{"property": "capture of carriers at a defect's level", "host": "α-quartz SiO₂", "formula": "SiO2", "space_group": "P3_221", "defect": "As on a site of Si next to C on a site of O", "symbol": "As_Si–C_O", "level": "(-1/-2)", "method": "Every value is calculated by DFT, and not measured, in our plane-wave PAW DFT code. Each is under its method's name: the screened hybrid HSE06; DD-r²SCAN, which is r²SCAN with a share of 1/ε∞ = 0.417 of unscreened exact exchange; the middle-range hybrid HISS; or plain r²SCAN, whose gap is too narrow. The cell has 144 sites, on r²SCAN's lattice, with one mean-value k-point and smooth cutoffs centred on 510 eV (HSE06 and HISS) and 540 eV (DD-r²SCAN and r²SCAN). Each charge's start came from a search of many sites, shapes and spins in r²SCAN and HSE06, on an earlier build. HSE06 relaxed those starts. To find two states that a downhill path joins, one charge's structure is then given the other charge and relaxed. Each method relaxed both states at those spins, and followed each along the line through the minima, with closed shells kept unpolarised. Lower electronic states were searched for at both minima's structures, and not at the other points. The points take a looser SCF tolerance than the default, which moved a test's energy by under 0.2 meV. Where the carrier leaves its orbital on the defect, the difference of the two curves is extended as a straight line. Levels have Kumagai and Oba's correction (Phys. Rev. B 89, 195205), and count from that method's own band edges. The ions beyond the cell are added, as a second vibration that a point charge displaces, to the relaxation energies, Huang–Rhys factors, light, barriers and cross-sections. Cross-sections follow Alkauskas, Yan and Van de Walle (Phys. Rev. B 90, 075202), on each method's anharmonic curves. All take HSE06's electron–phonon coupling with the bands within 26 meV of the edge, uncorrected for the cell's charge, and a point charge's Sommerfeld factor at HSE06's harmonic mean mass. That analysis is by our own code. There is no spin–orbit coupling, dispersion term, vibrational entropy or narrowing of the gap by vibrations.", "lab_check": {"result": "This kind missed most of the marks that were set before it was compared with measurements. Only its levels passed. The figures are HSE06's, mostly for Si, Ge and GaN, and no gate oxide or silicon nitride was checked.", "levels": "Passed in HSE06 and DD-r²SCAN, and missed in the other two. 55 of 57 were found, and missed by 0.13 eV on average (10% of the gap), and by up to 0.67. DD-r²SCAN's missed by 0.13, HISS's by 0.18 and r²SCAN's by 0.28. Differences within a host missed by 0.14 eV, which is 90% of their mean size, though those over 0.2 eV had the right sign in 93% of pairs. The only three in oxides (Ga₂O₃ and ZnO) were all about 0.4 eV too shallow (34 to 71% of their depth). HSE06's gaps of GaN and AlN are 8% too narrow, and the other hybrids' 5 to 16% too wide. Oxides' gaps may be further off.", "relaxation_energies": "Missed. 20 were too large by 0.17 eV on average (53% of the measured mean), as an offset and not a factor, and the other hybrids' were larger still. In GaN about 0.07 eV of that comes from how the measured ones are defined. Changes within a host were good to 28%, and those over 0.1 eV had the right sign in 96% of pairs. Ten phonon energies were 37% too low, largely as they leave out the ions beyond the cell.", "light": "Missed. All 16 energies were too low, by 0.45 eV on average (17%; DD-r²SCAN's missed by 12% and HISS's by 11%) and by up to 1.3 in ZnO, though changes over 0.2 eV within a host all had the right sign. Ten widths in GaN were within 11% on average, but their order was unreliable.", "cross_sections": "Missed badly. 30 of 44 got a value. The 16 that release under three times their relaxation energy were off by a median factor of 10, and by up to 10⁵. The other 14 were off by a median factor of about 6,000, and by up to 10¹⁰ or more, nearly all too low, as were all 7 at attractive centres.", "barriers": "Missed. The cross-sections' own had a value for only 11, which missed by 0.02 eV on average, or as much as their size. Of the 16 classical barriers on the curves, 8 were under 0.1 eV, and the rest were 0.12 to 2.3 eV. So a high barrier or a small cross-section here doesn't show that the real capture is slow."}, "known_error": "A random sample, of 69 levels of 25 defects, was repeated in HSE06 in a cell about twice as large, at one k-point. In gaps over 2 eV the levels moved by 0.3% of the gap on average, the relaxation energies by 1.5% of their mean and the barriers by 5% of theirs. In narrower gaps those were 1.3%, 7% and 27%, the last mostly in a few cases. Cross-sections typically moved under twofold, but at worst by over 10⁵ (in Ge). By the later, fuller set of those repeats, about one in nine distances between the minima, and one in seven Huang–Rhys factors, moved by 10% or more. Searching 26 crossings in all coordinates changed their barriers by about 20% of their mean, and lowered 5 by over 0.1 eV. In a small cell, VASP's HSE06 repeated 172 sums of the two relaxation energies to 0.3% of their mean in the wider gaps, and to 0.5% in the narrower. In one more it ended in another electronic state, and was 55% higher. A barrier that rests on an extended curve is rough. Searching 61 defects again, with three times the random moves, found a lower state at 7 of their 183 stable charges (4%).", "definitions": "Q is the mass-weighted distance along the straight line from the higher charge's minimum (x = 0) to the lower's (x = 1). A charge's relaxation energy is its energy at the other's structure above its own minimum. Its phonon energy is from the cell's curvature along Q about that minimum, and its Huang–Rhys factor counts the phonons in its relaxation. A barrier on the curves is the least classical energy at which the two states meet, with the carrier at its band's edge. Tunnelling or a crossing off the line can make a real activation energy far lower, and a repulsive centre's field adds to it. Marcus's is (released − λ)²/4λ, for the mean relaxation energy λ, where the two are within twofold. A capture is inverted if it releases more than the final charge's relaxation energy. Light's energies are vertical ones, between the level and that band's edge. They're given where they lie in the gap and both charges keep the carrier on the defect, and don't show that it glows. A width is at half height, for a Gaussian. It takes one vibration along the line for all those in the cell, and so is narrower than they would give wherever soft and stiff ones both take part. A cross-section is for direct capture by many phonons alone, into one final structure, and is the coefficient over √(3kT/m), with the density-of-states mass. It leaves out capture through excited or hydrogen-like states, other vibrations, Auger capture and light, so a real one can be far larger. The carrier is taken to be in its band, though many oxides trap holes by themselves. A host's atom between the sites, with an empty site beside it, has sometimes just swung aside by about 1 Å, with its bonds whole. A small v is a vacancy.", "notes_with_values_in_HSE06_unless_they_name_another_method": ["Some of these results are doubtful; see the notes after them."], "band_gap_eV": {"HSE06": 7.82, "DD-r²SCAN": 10.58, "HISS": 8.97, "r²SCAN": 6.61}, "level_above_valence_band_eV": {"HSE06": 6.98, "DD-r²SCAN": 8.97, "HISS": 7.95, "r²SCAN": 5.91}, "distance_between_the_minima_u½Å": {"HSE06": 5.53, "DD-r²SCAN": 5.49, "HISS": 5.56, "r²SCAN": 5.51}, "longest_move_of_an_atom_Å": {"HSE06": 0.46, "DD-r²SCAN": 0.47, "HISS": 0.47, "r²SCAN": 0.46}, "part_of_each_relaxation_energy_from_ions_beyond_the_cell_eV": 0.33, "states": [{"charge": -1, "net_spin_μB": 0, "structure_in_HSE06": "One C lies 0.39 Å from a 2-fold site of O, with 1 As at 1.79 Å and 2 Si at 1.79 Å. One As lies between the sites, with 3 O at 1.70 to 1.72 Å and 1 C at 1.79 Å. A 4-fold site of Si is empty, 3.23 Å from the C and 1.45 Å from the As. Those two atoms are 1.79 Å apart.", "relaxation_energy_eV": {"HSE06": 2.23, "DD-r²SCAN": 2.61, "HISS": 2.53, "r²SCAN": 2.02}, "phonon_energy_meV": {"HSE06": 25, "DD-r²SCAN": 27, "HISS": 27, "r²SCAN": 25}, "Huang_Rhys_factor": {"HSE06": 78.0, "DD-r²SCAN": 87.0, "HISS": 85.0, "r²SCAN": 71.0}}, {"charge": -2, "net_spin_μB": 1, "structure_in_HSE06": "One C lies 0.55 Å from a 2-fold site of O, with 2 Si at 1.78 Å and 1 As at 1.89 Å. One As lies between the sites, with 3 O at 1.77 to 1.92 Å and 1 C at 1.89 Å. A 4-fold site of Si is empty, 3.08 Å from the C and 1.21 Å from the As. Those two atoms are 1.89 Å apart.", "relaxation_is_a_rough_one_from_an_extended_curve_in": "HSE06, DD-r²SCAN, HISS and r²SCAN", "relaxation_energy_eV": {"HSE06": 2.98, "DD-r²SCAN": 3.24, "HISS": 3.08, "r²SCAN": 2.78}, "phonon_energy_meV": {"HSE06": 28, "DD-r²SCAN": 31, "HISS": 30, "r²SCAN": 27}, "Huang_Rhys_factor": {"HSE06": 96.0, "DD-r²SCAN": 96.0, "HISS": 94.0, "r²SCAN": 93.0}}], "electron_capture": {"reaction": "As_Si–C_O(-1) + e⁻ → As_Si–C_O(-2)", "centre": "repulsive", "energy_released_eV": {"HSE06": 0.85, "DD-r²SCAN": 1.61, "HISS": 1.02, "r²SCAN": 0.7}, "barrier_rests_on_an_extended_curve_in": "HSE06 and r²SCAN", "Marcus's_barrier_eV": {"HSE06": 0.3, "DD-r²SCAN": 0.15, "HISS": 0.28, "r²SCAN": 0.3}, "absorbed_light_that_frees_the_carrier_eV": {"HSE06": 3.07, "DD-r²SCAN": 4.22, "HISS": 3.55, "r²SCAN": 2.72}, "doubts_on_the_cross_section": "A point charge overstates the repulsion of so heavy or weakly screened a carrier.", "direct_multiphonon_cross_section_at_300_K_cm²": {"HSE06": 2e-24, "DD-r²SCAN": 4.3e-22, "HISS": "under 1e-24", "r²SCAN": 1.4e-24}, "in_HSE06": {"coupling_eV_per_u½Å": 0.049, "coupling_taken_at": "As_Si–C_O(-2)", "Sommerfeld_factor_at_300_K": 3.5e-05, "coefficient_at_300_K_cm³_per_s": 3.3e-17, "cross_section_cm²": {"150 K": "under 1e-24", "450 K": 3.7e-22}}}, "hole_capture": {"reaction": "As_Si–C_O(-2) + h⁺ → As_Si–C_O(-1)", "centre": "attractive", "energy_released_eV": {"HSE06": 6.98, "DD-r²SCAN": 8.97, "HISS": 7.95, "r²SCAN": 5.91}, "barrier_rests_on_an_extended_curve_in": "HSE06, DD-r²SCAN and HISS", "barrier_on_the_curves_eV": {"HSE06": "over 2.5", "DD-r²SCAN": "over 2.5", "HISS": "over 2.5", "r²SCAN": "not found, as too few points count"}, "Marcus's_barrier_eV": {"HSE06": 1.84, "DD-r²SCAN": "over 2.5", "HISS": 2.36, "r²SCAN": 1.28}, "emitted_light_eV": {"HSE06": 4.75, "DD-r²SCAN": 6.36, "HISS": 5.42, "r²SCAN": 3.89}, "its_width_at_0_K_eV": {"HSE06": 0.61, "DD-r²SCAN": 0.66, "HISS": 0.65, "r²SCAN": 0.59}, "doubts_on_the_cross_section": "In HSE06 the capture releases over three times its relaxation energy, where one vibration gives far too little, and other routes usually take over. An attractive centre often captures much faster through its hydrogen-like states.", "direct_multiphonon_cross_section_at_300_K_cm²": {"HSE06": "under 1e-24", "DD-r²SCAN": "under 1e-24", "HISS": "under 1e-24"}, "in_HSE06": {"coupling_eV_per_u½Å": 0.014, "coupling_taken_at": "As_Si–C_O(-2)", "Sommerfeld_factor_at_300_K": 130.0}}, "agreement_between_methods": {"the_level_lies": {"in the gap's upper half": "HSE06, DD-r²SCAN, HISS and r²SCAN"}, "the_lower_barrier_on_the_curves_is": {"the electron's": "HSE06, DD-r²SCAN and HISS"}, "the_electron's_capture_is": {"not inverted": "HSE06, DD-r²SCAN, HISS and r²SCAN"}, "the_hole's_capture_is": {"inverted": "HSE06, DD-r²SCAN, HISS and r²SCAN"}, "range_of_λ_among_the_hybrids_as_percent_of_its_mean": 12}, "atoms_in_HSE06": {"orbital_that_takes_the_carrier": "By Löwdin's projections at x = 0.5 and one k-point, which can make like atoms differ, it has 44% on As1 (mostly s), 15% on O4 (mostly p), 14% on O1 (mostly p) and 10% on C1 (mostly p), and 1% on the half of the atoms that is furthest from the defect.", "bonds_and_near_distances_that_change_most_Å_from_-1_to_-2": ["O4–As1 1.715 → 1.924", "O1–As1 1.695 → 1.873", "C1–As1 1.789 → 1.889", "O2–As1 1.711 → 1.774", "Si3–O4 1.636 → 1.599", "Si4–O2 1.627 → 1.596"], "columns": "atom | place at x = 0, in Å from the defect's middle | move to x = 1, in Å | moments at x = 0 and 1, in μB | Bader charges likewise", "nearest_atoms": ["C1 | -0.30 -1.20 -1.13 | -0.03 0.10 0.11 | 0.00 0.10 | -2.20 -2.33", "As1 | 0.07 0.07 0.07 | -0.17 0.14 0.25 | 0.00 0.38 | 2.56 2.01", "O1 | -0.12 -0.46 1.67 | 0.22 -0.35 0.20 | 0.00 0.17 | -1.45 -1.45", "O2 | 1.66 0.69 0.24 | -0.05 -0.01 0.07 | 0.00 0.03 | -1.44 -1.48", "O3 | 0.12 2.18 2.39 | 0.00 -0.08 -0.09 | 0.00 0.03 | -1.61 -1.60", "O4 | -0.83 1.49 -0.27 | 0.06 0.26 -0.36 | 0.00 0.18 | -1.42 -1.45", "Si1 | -1.29 -0.76 -2.55 | 0.01 0.06 0.08 | 0.00 0.01 | 3.25 3.23", "Si2 | 0.22 -2.85 -0.69 | -0.01 0.11 0.03 | 0.00 0.02 | 3.25 3.23", "Si3 | -2.36 1.40 -0.86 | 0.04 0.12 -0.09 | 0.00 0.02 | 3.33 3.32", "Si4 | 2.69 1.38 -0.82 | -0.10 -0.04 0.06 | 0.00 0.00 | 3.35 3.34"]}, "curves_in_HSE06": {"columns": "x | Q in u½Å | the cell's energy in eV above its own minimum, of As_Si–C_O(-1) | of As_Si–C_O(-2). Brackets mark a point that the curve leaves out, as one charge's electrons are changing their state there or before it, and a dash one that wasn't obtained.", "points": ["-0.93 | -5.14 | 2.655 | (4.524)", "-0.72 | -3.96 | 1.439 | (3.368)", "-0.49 | -2.71 | 0.625 | (2.594)", "-0.25 | -1.40 | 0.157 | (2.140)", "0.00 | 0.00 | 0.000 | (1.910)", "0.25 | 1.38 | 0.139 | (1.500)", "0.50 | 2.77 | 0.532 | 0.749", "0.75 | 4.15 | 1.135 | 0.191", "1.00 | 5.53 | 1.895 | 0.000", "1.21 | 6.71 | 2.642 | 0.130", "1.46 | 8.10 | 3.625 | 0.566", "1.76 | 9.73 | 4.944 | 1.331", "2.13 | 11.80 | (6.902) | 2.638"]}, "host_crystal": {"primitive_cell_Å": ["4.9192 0.0000 0.0000", "-2.4596 4.2602 0.0000", "0.0000 0.0000 5.4160"], "supercell_matrix": [[-2, 1, 0], [-2, -3, 0], [2, 1, 2]], "nearest_image_Å": 13, "means_over_directions_in_r²SCAN": {"optical_permittivity": 2.4, "static_permittivity": 4.5, "mean_longitudinal_optical_phonon_meV": 124}, "masses_of_one_band_and_valley_in_HSE06": {"electron": {"density_of_states": 0.49, "harmonic_mean": 0.49}, "hole": {"density_of_states": 4.2, "harmonic_mean": 3.0}}}, "notes_on_the_results": {"notes_with_values_in_HSE06_unless_they_name_another_method": ["This As_Si–C_O(-1) lies 0.60 eV above the lowest that was found at that charge, and so is metastable. The level between the two charges' lowest states is at 7.58 eV from the valence band's edge.", "In As_Si–C_O(-1), As has left its site.", "In As_Si–C_O(-2), As has left its site.", "As_Si–C_O(-2) is never the lowest charge if another defect of the same atoms counts at -3 (a negative U), by at least 0.63 eV: -1 and -3 are equal at 6.95 eV from the valence band's edge.", "In the search for starts this pair at -2 lay above its separated parts at every Fermi level, so there it isn't bound, and would last only while they can't move.", "In HSE06 and r²SCAN the carrier changes its orbital on the defect between the minima. The curves keep to one orbital, so barriers beyond that change are less sure.", "A level that involves a strongly relaxed state can depend on the cell. "]}, "run_times": ["HSE06 relaxation and search for lower electronic states in our DFT code, 4 runs (144 atoms): 18 to 27 s each on one H100.", "HSE06 in our DFT code: both charges' relaxations, the points of both curves, and the searches for lower electronic states (144 atoms): 132 s on one H100.", "HSE06 relaxation of the perfect supercell, and band edges in the primitive cell, in our DFT code (144 atoms): 15 s on one H200.", "HSE06 electron–phonon couplings with the band edges in our DFT code (144 atoms): 77 s on one H100.", "DD-r²SCAN in our DFT code: both charges' relaxations, the points of both curves, and the searches for lower electronic states (144 atoms): 247 s on one H100.", "DD-r²SCAN relaxation of the perfect supercell, and band edges in the primitive cell, in our DFT code (144 atoms): 14 s on one H200.", "HISS in our DFT code: both charges' relaxations, the points of both curves, and the searches for lower electronic states (144 atoms): 189 s on one H100.", "HISS relaxation of the perfect supercell, and band edges in the primitive cell, in our DFT code (144 atoms): 24 s on one H200.", "r²SCAN in our DFT code: both charges' relaxations, the points of both curves, and the searches for lower electronic states (144 atoms): 676 s on 32 vCPUs (AMD EPYC 9755).", "r²SCAN relaxation of the perfect supercell, and band edges in the primitive cell, in our DFT code (144 atoms): 10 s on 32 vCPUs (AMD EPYC)."]}